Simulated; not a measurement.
{"formula": "SrGaSbO", "space_group": "P6_3mc", "property": "surface energy and band edges", "of": {"face": "(1 1 -2 0)", "termination": "SrGaSbO, with SrGaSbO at 2.11 Å beneath it as cut"}, "method": {"name": "r²SCAN on a slab, with HSE06 for the band edges that are marked so", "program": "dft", "known_error": "In our tests on ten faces, ionisation energies were on average 0.4 eV off in HSE06 and 0.8 in r²SCAN, and up to 1.1 and 1.7 too low (MgO), and seven faces' affinities 0.3 and 0.4 eV off on average, and up to 0.9 and 1.2; the surface energy is untested."}, "notes": ["The cut breaks 4.4 Ga–Sb (2.65 Å), 4.4 Sr–O (2.51 Å) and 4.4 Sr–Sb (3.59 Å) bonds per nm², for the two new faces together.", "The slab is bare and stoichiometric. A learned potential (PET-OMat) chose its cut and starting positions, from which r²SCAN relaxed it, with its middle held. A reconstruction may have been missed.", "The remaining notes are on the crystal's structure and ground state.", "The gap in r²SCAN is typically 20 to 30% too narrow, by our tests.", "With spin–orbit coupling a gap in r²SCAN is usually too narrow, so it needn't be nearer the real one than the gap without."], "caution": "The crystal's structure or ground state is in some doubt; see the notes after the results.", "values": {"surface_energy_J_per_m2": 0.57, "ionisation_energy_eV": 3.89, "electron_affinity_eV": 2.49, "ionisation_energy_hse06_eV": 4.03, "electron_affinity_hse06_eV": 2.36, "gap_at_face_eV": 1.4, "tensile_surface_stress_averaged_over_directions_N_per_m": -0.3, "outer_atoms_move_out_from_slab_middle_A": {"Sr": -0.16, "Ga": -0.53, "Sb": 0.39, "O": -0.6}}, "structure": {"cell": {"a": 4.216, "c": 12.336}, "sites": [["Sr", "2b", "1/3", "2/3", 0], ["Ga", "2a", 0, 0, 0.2012], ["Sb", "2b", "1/3", "2/3", 0.2857], ["O", "2a", 0, 0, 0.0501]], "relaxed_in": "r²SCAN", "starting_structure": "a guess, made by putting other elements into another crystal's structure, and relaxing or resizing it with learned potentials", "slab": {"atoms": 64, "thickness_A": 16.9, "surface_cell": {"a": 7.3, "b": 12.34, "gamma": 90.0}}}, "ground_state": {"method": "r²SCAN", "program": "dft", "energy_above_hull_meV_per_atom": 7, "magnetic_order": "none"}, "notes_on_the_results": {"notes": ["The values leave out spin–orbit coupling, which takes the crystal's gap from 1.40 to 1.19 eV, and can move both band edges.", "The remaining notes are on the crystal's structure and ground state.", "The crystal lies 7 meV per atom above another structure of this formula, one from our own calculations in space group R3m."]}, "run_times": {"this_property": ["The learned potential PET-OMat, first guess at the structure, which DFT may not use (8 atoms): 12 s on 4 vCPUs (AMD EPYC).", "The learned potential PET-OMat, screening and relaxations of candidate slabs, 4 runs (at most 128 atoms): from 23 s (1 face) to 5.0 min (13 faces) on 16 vCPUs, summing to 7.6 min.", "r²SCAN relaxation in a fixed cell, 7 runs (cell with vacuum): from 16 s (40 atoms, 6 k-points, 5 steps) to 2.7 min (40 atoms, 27 k-points, 8 steps) on 16 vCPUs, summing to 8.3 min.", "r²SCAN single point, 13 runs: from 9 s (8 atoms, 50 k-points) to 3.8 min (8 atoms, 1,235 k-points) on 4 vCPUs (Intel Xeon), summing to 12 min.", "r²SCAN single point, 7 runs (cell with vacuum): from 7 s (16 atoms, 169 k-points) to 4.6 min (40 atoms, 65 k-points) on 16 vCPUs, summing to 11 min.", "r²SCAN single point with band energies, 2 runs (cell with vacuum): 2.1 min (40 atoms, 10 k-points, bands at 21 k-points) and 2.4 min (64 atoms, 6 k-points, bands at 14 k-points) on 16 vCPUs (Intel Xeon).", "r²SCAN single point with band energies, 2 runs (8 atoms, bands at 1 k-point): 9 s (50 k-points) and 13 s (147 k-points) on 4 vCPUs (Intel Xeon).", "HSE06 single point with band energies (8 atoms, 147 k-points, bands at 1 k-point): 11 s on 16 vCPUs (AMD EPYC).", "HSE06 single point, 3 runs (cell with vacuum): from 40 s (40 atoms, 2 k-points) to 2.4 min (24 atoms, 10 k-points) on 16 vCPUs (Intel Xeon), summing to 4.0 min.", "Together these used 10 vCPU-hours.", "These runs were for 4 cuts of its faces together."]}}